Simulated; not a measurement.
{"what": "the Hf 4f, Ti 2p and O 1s XPS lines at a defect", "defect": "a vacancy of O", "place": "1.4 Å from the electrode's outer plane at interface 2", "stack": "orthorhombic Hf₀.₅Zr₀.₅O₂ between TiN(111) electrodes", "series": ["XPS lines: A vacancy of O at the interface, for orthorhombic Hf₀.₅Zr₀.₅O₂ between electrodes, by the electrode"], "model": "The clean cell has 356 atoms and an area of 160 Å², with sides of 15.2 and 10.5 Å. It repeats the electrode and the oxide with no vacuum, so it's a shorted capacitor with two interfaces, whose outer planes of metal are 17.9 Å apart. The electrode is 7 atomic planes of rock-salt TiN(111), ending in Ti. It's strained by +1.6% and +1.3% in the plane, to fit the oxide, which has r²SCAN's lattice. The oxide has its exact formula, with no further oxygen for the electrode. Its interior is polarised across the layers, from interface 2 towards interface 1, and its planes of Hf and Zr alternate. From interface 1 to 2, its planes of 12 cations have 12, 24, 24, 24, 24, 24 and 12 O atoms before, between and after them. The learned potential PET-MAD annealed its faces from 2200 K, with springs that kept the electrode whole and the layers from mixing. r²SCAN took the lowest of 3 such stacks, tried 28 local disturbances on it (none of the last round lowered it by over 0.06 eV), and relaxed its atoms and period. It is one model, and a real interface has many structures.", "method": "XPS binding energies by ΔSCF in VASP 6.6.1, with plane waves to 420 eV and PAW potentials, in the meta-GGA r²SCAN, the meta-GGA LAK and the GGA PBEsol, each self-consistent. A binding energy is the total energy with one core electron taken from one atom, less the ground state's, with the atoms held. The valence electrons relax about the hole. The hole is spherical and has no spin, and the other core electrons are frozen, so there are no multiplets, spin–orbit splittings, satellites or widths. The structures were relaxed beforehand in our DFT code's r²SCAN. The runs have the one k-point (¼, ¼, 0), 0.2 eV of Gaussian smearing and no spin. The electron goes to the Fermi level, so the cell stays neutral. The hole's periodic images are removed by this study's own model of a Gaussian charge between grounded plates, with the oxide's calculated optical permittivity. The metal's electrons screen the hole, partly on its own atom, whose gain is counted in the bands within about 1 eV of the Fermi level. Holes are made only in the metal and within about 5.5 Å of it, since in so small a cell a further one and its images can pull the oxide's conduction band down to the Fermi level. The defect has the lowest form that a search found near its site, from starts that were built by rule or proposed by learned potentials. It's named as it was built, and its bonds show what it became. Only a few of the added and near atoms have a hole. Most near ones were picked for a bond to an added atom or for the largest change of their potential in our DFT code, so they aren't typical. The Fermi level sets its charge. Its own images are removed by that model too, with the static permittivity and a charge that is fitted to the far atoms' levels. The PAW files are Hf_sv_GW, N, O, Ti_sv and Zr_sv. Where mixing didn't settle, a run went on by direct minimisation, and any error from FEXCP is that first try's.", "known_errors": "Against measurements, this study's HSE06 values (r²SCAN's at metals) were off on average by 0.32 eV (28.4%) in 55 shifts of atoms at interfaces or defects (with the right sign in 50 of the 51 of 0.3 eV or more), 0.33 eV (12.1%) in 16 shifts between layers (with the right sign in 16 of the 16 of 0.3 eV or more) and 0.42 eV (42% of a typical shift of 1 eV) in 38 lines counted from another element's or from a metal's Fermi level. Our marks are 25% with nine right signs in ten for each of the first two groups, and 0.5 eV for the third. By those, the first misses. Without GeO₂'s values, whose miss led us to change Ge's PAW file, the first group was 0.29 eV (26.6%) off, and the first misses. 49 more measured values have no calculated one. A measured peak's assignment to a bonding is itself often inferred, and some were measured on another shell, as Ga's and Ge's 3d. Of the shifts in the first two groups, O's 12 were 0.50 eV (32.1%) off. As a test of the frozen core, HSE06's shifts between gas molecules were set against all-electron ΔSCF in PySCF: Hf 4f was, on average over 3 shifts, 0.29 eV (21%) too large; Ti 2p was, in one shift, 0.29 eV (7%) too large; O 1s was, on average over 15 shifts, 0.02 eV (1%) off. The oxide's binding energies include this model's interface dipole, and are probably too high: against 18 measurements, such stacks' barriers for electrons in our DFT code's HSE06 were 0.8 eV off on average (25%) with oxidised interfaces and 1.3 eV (42%) with stoichiometric ones, mostly too low. In r²SCAN, in two stacks on Ru, a 4 × 4 mesh of k-points lowered the metal's line by 0.12 to 0.13 eV, which can be most of a metal atom's shift, and six of the oxide's by up to 0.06 eV (6% of a shift of 1 eV). In four stacks, twice the area moved eight of the oxide's lines by −0.07 to +0.12 eV. It raised most those whose hole draws part of an electron into the oxide, as happens where the barrier is low. ", "notes": ["No value is given where the hole and its periodic images pull an empty level of the oxide down to the Fermi level, and so draw electrons from the metal, which sudden photoemission need not do. That is so in r²SCAN, LAK and PBEsol for Hf196 in the clean stack, Hf192 in the clean stack, Hf189 in the clean stack, O173 in the clean stack, O325 in the clean stack, O319 in the clean stack, O325 with the defect and O319 with the defect.", "A hole within 3.5 Å of the metal can take much of an electron from it. Its value is then that of this well-screened state, which lies up to about 1 eV under the poorly screened one, may hold only part of the line's intensity, and doesn't count in a mean line. That is so in r²SCAN, LAK and PBEsol for Hf341 in the clean stack and Hf341 with the defect.", "With spin, our DFT code's r²SCAN gives some of the clean stack's atoms moments of up to 0.3 μB, which these runs lack."], "conventions": "A shift is positive where the binding energy is higher, and counts from a layer's mean line in the clean stack: Hf 4f and O 1s from that of the orthorhombic Hf₀.₅Zr₀.₅O₂ and Ti 2p from that of the electrode. A mean line is that of the layer's regular inner atoms, with their mean initial state and the mean screening of up to three of them. In the oxide they are those 3 to 5.5 Å from the metal, which screens them more than it would a thick film, and so unevenly that this zero is uncertain by a few tenths of an eV. A shift's initial-state part is that of the core's Kohn–Sham level in the ground state, and its final-state part is the rest, which comes from how the hole is screened. Each binding energy is calculated as a difference from the same line in a gas, and put on an absolute scale by the measured Ti 2p₃/₂ at 465.4 eV in TiCl₄ (as given in Kahk, Faraday Discuss., 236, 364, 2022) and O 1s at 539.9 eV in H₂O (as given in Huang, J. Chem. Theory Comput., 20, 7990, 2024). A shift uses no measured value. Bader charges are our DFT code's, in r²SCAN, without the hole. Atoms keep their numbers in the clean stack. A depth counts from the plane that divides two layers, which an interface's own atoms can lie on either side of. Added atoms follow the last. A change is an atom's binding energy with the defect, less its own in the clean stack. Places in Å count from the defect's centre, with z across the layers.", "mean_lines_of_the_clean_stack": [{"line": "Ti 2p", "layer": "electrode", "inner_atoms": 40, "of_which_a_hole_counts_in_the_mean": 1, "shift_eV": "the zero", "Ti 2p₃/₂ binding energy from the Fermi level, eV": {"r²SCAN": 455.11, "LAK": 454.98, "PBEsol": 455.56}, "standard_deviation_of_their_initial_state_shifts_in_PBEsol_eV": 0.06}, {"line": "Hf 4f", "layer": "orthorhombic Hf₀.₅Zr₀.₅O₂", "inner_atoms": 12, "of_which_a_hole_counts_in_the_mean": 0, "shift_eV": "the zero", "standard_deviation_of_their_initial_state_shifts_in_PBEsol_eV": 0.25}, {"line": "O 1s", "layer": "orthorhombic Hf₀.₅Zr₀.₅O₂", "inner_atoms": 48, "of_which_a_hole_counts_in_the_mean": 2, "shift_eV": "the zero", "O 1s binding energy from the Fermi level, eV": {"r²SCAN": 531.57, "LAK": 531.51, "PBEsol": 531.63}, "standard_deviation_of_their_initial_state_shifts_in_PBEsol_eV": 0.22, "part of the line that is screening by the other layers, in the continuum model, eV": -0.34}], "the_same_atoms_in_the_clean_stack": [{"atom": "Hf341", "place": "2.7 Å into the orthorhombic Hf₀.₅Zr₀.₅O₂ from the electrode's outer plane at interface 2", "bonds_angstrom": {"O329": 2.024, "O317": 2.139, "O319": 2.157, "O332": 2.167, "O354": 2.174, "O355": 2.427}, "bader_charge": 2.26, "Hf 4f binding energy from the Fermi level, less that of gaseous HfF₄ from the vacuum, eV": {"r²SCAN": -8.66, "LAK": -8.54, "PBEsol": -8.56}, "its_gain_of_electrons_with_the_hole_in_r²SCAN": 0.67}, {"atom": "Ti1", "place": "in the electrode's outer plane at interface 2", "bonds_angstrom": {"N23": 2.077, "O355": 2.078, "N39": 2.08, "N22": 2.11, "O352": 2.192}, "bader_charge": 1.56, "Ti 2p shift, eV": {"r²SCAN": -0.17, "LAK": -0.15, "PBEsol": -0.19}, "parts_of_PBEsol's_shift_eV": {"initial_state": -0.1, "final_state": -0.09}, "Ti 2p₃/₂ binding energy from the Fermi level, eV": {"r²SCAN": 454.94, "LAK": 454.83, "PBEsol": 455.37}}, {"atom": "O325", "place": "3.6 Å into the orthorhombic Hf₀.₅Zr₀.₅O₂ from the electrode's outer plane at interface 2", "bonds_angstrom": {"Hf337": 1.993, "Zr301": 2.131, "Hf339": 2.154}, "bond_angles_degrees": [110, 122, 127], "bader_charge": -1.34}, {"atom": "O319", "place": "3.9 Å into the orthorhombic Hf₀.₅Zr₀.₅O₂ from the electrode's outer plane at interface 2", "bonds_angstrom": {"Zr306": 2.14, "Hf339": 2.152, "Hf341": 2.157, "Zr301": 2.342}, "bader_charge": -1.37}], "with_the_defect": [{"place": "1.4 Å outside the electrode's outer plane at interface 2", "atoms_with_a_hole": [{"atom": "Hf341", "which": "2.5 Å from the defect's centre", "place": "2.8 Å into the orthorhombic Hf₀.₅Zr₀.₅O₂ from the electrode's outer plane at interface 2", "bonds_angstrom": {"O329": 2.014, "O319": 2.126, "O317": 2.129, "O332": 2.148, "O354": 2.203, "Ti1": 3.426}, "bader_charge": 1.99, "Hf 4f binding energy from the Fermi level, less that of gaseous HfF₄ from the vacuum, eV": {"r²SCAN": -8.99, "LAK": -8.87, "PBEsol": -8.86}, "its_gain_of_electrons_with_the_hole_in_r²SCAN": 0.58, "change_eV": {"r²SCAN": -0.33, "LAK": -0.33, "PBEsol": -0.3}, "parts_of_PBEsol's_change_eV": {"initial_state": -0.26, "final_state": -0.04}}, {"atom": "Ti1", "which": "2.0 Å from the defect's centre", "place": "in the electrode's outer plane at interface 2", "bonds_angstrom": {"N39": 2.069, "N23": 2.091, "N22": 2.134, "O352": 2.156, "Hf341": 3.426}, "bader_charge": 1.22, "Ti 2p shift, eV": {"r²SCAN": -0.37, "LAK": -0.33, "PBEsol": -0.41}, "parts_of_PBEsol's_shift_eV": {"initial_state": -0.34, "final_state": -0.07}, "Ti 2p₃/₂ binding energy from the Fermi level, eV": {"r²SCAN": 454.74, "LAK": 454.65, "PBEsol": 455.15}, "change_eV": {"r²SCAN": -0.2, "LAK": -0.18, "PBEsol": -0.21}, "parts_of_PBEsol's_change_eV": {"initial_state": -0.24, "final_state": 0.03}}, {"atom": "O325", "which": "2.7 Å from the defect's centre", "place": "3.6 Å into the orthorhombic Hf₀.₅Zr₀.₅O₂ from the electrode's outer plane at interface 2", "bonds_angstrom": {"Hf337": 1.984, "Zr301": 2.12, "Hf339": 2.128}, "bond_angles_degrees": [112, 121, 126], "bader_charge": -1.36}, {"atom": "O319", "which": "2.7 Å from the defect's centre", "place": "3.8 Å into the orthorhombic Hf₀.₅Zr₀.₅O₂ from the electrode's outer plane at interface 2", "bonds_angstrom": {"Hf341": 2.126, "Hf339": 2.132, "Zr306": 2.172, "Zr301": 2.39}, "bader_charge": -1.39}], "near_atoms_angstrom": {"Ti1": [1.21, 0.93, 1.32], "Hf339": [-0.53, 1.58, -1.32], "Ti20": [-0.25, -1.75, 1.32], "Ti17": [-1.82, 0.88, 1.32], "Hf341": [1.84, -1.08, -1.38], "O319": [0.89, 0.48, -2.47], "O325": [-1.57, -0.04, -2.23], "N22": [1.22, -0.86, 2.48], "O354": [1.14, -2.66, -0.01], "O352": [1.19, 2.65, 0.02], "N39": [-0.29, 1.77, 2.47], "N38": [-1.79, -0.86, 2.44], "O317": [0.44, -2.14, -2.58], "Ti4": [2.7, -1.77, 1.41], "Hf337": [-3.09, -1.03, -1.43], "Ti60": [-0.28, 0.01, 3.65], "Ti18": [-0.25, 3.54, 1.32]}, "PBEsol's initial-state changes of the near atoms' lines, with no hole, eV": {"Ti1 2p": -0.24, "Hf339 4f": -0.13, "Ti20 2p": -0.26, "Ti17 2p": -0.15, "Hf341 4f": -0.26, "O319 1s": 0.07, "O325 1s": 0.11, "N22 1s": -0.01, "O354 1s": 0.13, "O352 1s": 0.09, "N39 1s": -0.08, "N38 1s": -0.09, "O317 1s": -0.01, "Ti4 2p": 0.02, "Hf337 4f": -0.03, "Ti60 2p": 0.0, "Ti18 2p": 0.04}}], "agreement_of_the_functionals_on_the_changes": {"margin": 0.1, "all methods": {"on_each_atom's_sign": {"agree": 2, "disagree": 0}, "on_each_pair's_order": {"agree": 0, "disagree": 0, "too_close_to_tell": 1}}, "LAK against r²SCAN": {"on_each_atom's_sign": {"agree": 2, "disagree": 0}, "on_each_pair's_order": {"agree": 1, "disagree": 0}, "mean_difference": 0.01, "mean_absolute_difference_as_percent_of_the_mean_size": 3.8, "mean_absolute_difference_in_changes_between_atoms_as_percent_of_their_mean_size": 15.4}, "PBEsol against r²SCAN": {"on_each_atom's_sign": {"agree": 2, "disagree": 0}, "on_each_pair's_order": {"agree": 0, "disagree": 0, "too_close_to_tell": 1}, "mean_difference": 0.01, "mean_absolute_difference_as_percent_of_the_mean_size": 7.5, "mean_absolute_difference_in_changes_between_atoms_as_percent_of_their_mean_size": 30.8}}, "median minutes for one hole on 32 CPUs, with each functional starting from the last one's orbitals": {"PBEsol": 26.2, "r²SCAN": 19.8, "LAK": 26.4}, "run_times": ["single points of the ground state in VASP, in PBEsol, then r²SCAN, then LAK, 2 runs (355 to 356 atoms): 3,882 to 5,286 s each on 32 vCPUs (AMD EPYC).", "single points with a core hole in VASP, in PBEsol, then r²SCAN, then LAK, 15 runs (355 to 356 atoms): 2,438 to 5,926 s each on 32 vCPUs (AMD EPYC, Intel Xeon)."]}